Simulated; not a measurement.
{"what": "Modifying a surface, as before an etch: OH replaced by Cl, on 4H-SiC(0001), with one OH on each top Si atom", "coverage": "1 exchange in the cell, which is 1.0 per nm², or 1/12 for each (1×1) cell of the unreconstructed face", "series": "The coverage changes, through 1, 3, 6, 9 and 12 in the cell.", "method": "Plane-wave PAW DFT in our DFT code, with a smooth cutoff centred on 570 eV, a Γ-centred 3×3 mesh, a dipole correction, and Gaussian smearing of 0.02 eV, extrapolated to zero. Slabs and gases were relaxed in r²SCAN+rVV10. RPBE, rev-vdW-DF2 and HSE06 are single points on the r²SCAN+rVV10 structures and lattice, and of those only rev-vdW-DF2 has dispersion. The cell keeps the untreated lattice, so a modified layer can be strained. Energies have no zero-point, thermal or spin–orbit terms, and none is a barrier. Each slab's energy had a search for lower electronic states, spin-polarised ones included (a lighter one in HSE06). Each gas is the lowest of a few shapes, in each functional's own lowest spin, which needn't be the measured ground state.", "starting_surface": "C₄₈H₂₄O₁₂Si₄₈, over 98.3 Å². The slab was cut from the bulk crystal, with 4 bilayers and an H-capped back. The lowest bilayer and its H are held. The best arrangements from annealing with the learned potential PET-MAD-S were at most 0.01 eV lower in DFT. The full, ordered layer is an idealised ending. It ends on a hexagonally stacked bilayer, which is one of this polytype's two sorts of terrace.", "search": "Basin hopping with short anneals, on the learned potentials PET-MAD-XS and PET-MAD-S (1.6), which have no spin, tried 3,716 structures, with the added atoms on the surface, in its bonds and beneath it. The lowest structures with other added elements were also tried here, first on a learned potential. The surface's own atoms could move, but none was added or lost beyond the exchange, which fixes only the net composition. A structure didn't count if a molecule had come off (but for a hydride that hydrogen bonds hold), if two like added atoms had bonded, if one lay among the held atoms, or if it stood over 6 Å above the starting top. Nor did one in which another OH had come apart, though that can be downhill by itself. DFT calculated 9 of them and relaxed 9, with PET-MAD-S choosing the optimiser's steps. The lowest in this cell needn't be the real surface's form, nor one that it can reach.", "known_errors": "This kind's check against measurements passed for structures, and missed for energies and levels. In r²SCAN+rVV10, 25 bond lengths of adatoms on metals, Si and Ge were off by a mean 1.3% (0.03 Å), and the commonest site was right in all 30 layers, though for I on Ni(100) the lowest structure was a rebuilt one, and not the measured overlayer. It overbound H, O, Cl and I on metals by a mean 12% of the bond to the free atom (0.41 eV in 14 cases, against a mark of 8%), and by 28% in the four with a halogen. On those 14, rev-vdW-DF2 erred by 12% and RPBE by 5%. They take the lowest calculated coverage, which can be below the measured one. In r²SCAN+rVV10, eight changes of a work function, ionisation energy or electron affinity were off by a mean 38% (0.51 eV, against a mark of 25%), and 11 of 12 measured signs were right. The largest error was 87% (2.6 eV), for O on diamond, where the search found a rebuilt layer that the real surface needn't have. No binding energy was checked on a semiconductor. Against nine measured enthalpies of reactions among main-group gases, the bare electronic energies were off by a mean 2% (0.16 eV) in r²SCAN+rVV10, 8% in RPBE, 5% in rev-vdW-DF2 and 2% in HSE06. Against four of tungsten's fluorides, which also lack spin–orbit coupling, r²SCAN+rVV10 overbound by a mean 7% (0.9 eV). Removal energies haven't been checked against measurements, and aren't etch rates. They can jump by several eV between coverages, with how well the hole heals. Of about 1,600 whose remaining atoms another calculation also reached, a fifth were over 10% lower with the rest in its lowest known form. RPBE's removal energies can be far below the others'. In one test each on Si, TiN and HfO₂, relaxing the slabs in RPBE at its own volume raised them by 1, 5 and 19% (up to 0.65 eV), which closed under a fifth of that difference. A second search, twice as hard and from another seed, ended over 0.05 eV a cell above or below the first in 3 of 78 plain overlayers, and in 33 of 76 rebuilt layers. Those 33 differed by a median 3% of the mean reaction energy (0.04 eV), and four by over 10%. On the same structures and one k-point, VASP differed from our DFT code by a mean 0.7% in both 173 reaction energies (0.01 eV) and 100 removal energies (0.03 eV).", "lowest_structure_in_r²SCAN+rVV10": "The added atoms lie on the surface, and break none of its back bonds.", "reaction_energies_eV (negative is downhill)": [{"reaction": "OH(surface) + HCl(g) → Cl(surface) + H₂O(g)", "mean_from_the_starting_surface": {"r²SCAN+rVV10": 0.4, "RPBE": 0.48, "rev-vdW-DF2": 0.37, "HSE06": 0.43}, "methods_on_its_sign": "they agree"}, {"reaction": "OH(surface) + 1/2 Cl₂(g) → Cl(surface) + 1/2 O₂(g) + 1/2 H₂(g)", "mean_from_the_starting_surface": {"r²SCAN+rVV10": 1.92, "RPBE": 1.94, "rev-vdW-DF2": 1.94, "HSE06": 2.07}, "methods_on_its_sign": "they agree"}], "taking_off_an_atom": {"about": "The energy to take one atom of the surface into the gas, alone or with ligands from within 5 Å. PET-MAD-S ranked up to 12 unlike atoms that have enough within that reach, mostly with only their own and the nearest others, and DFT relaxed what the easiest of those left behind. That had no further search, so each value is an upper bound on its reaction's energy in this cell. A lone atom was taken from a modified site. Bonds and moves are net changes, since a like atom can drop into the hole. Only these products were tried.", "from_this_surface": [{"leaves_as": "SiCl(g)", "its_unpaired_electrons_in_r²SCAN+rVV10": 1, "energy_eV": {"r²SCAN+rVV10": 9.39, "RPBE": 7.78, "rev-vdW-DF2": 9.08, "HSE06": 9.1}, "methods_on_the_sign": "they agree", "bonds_cut": {"C–Si": 3}, "its_ligands": "It had 1 of its 1 ligand already. For this product no atom was tried with its neighbours' ligands, which could cost less.", "atoms_tried": 1, "largest_move_of_the_rest_Å": 0.61}], "from_the_starting_surface": [{"leaves_as": "Si(g)", "its_unpaired_electrons_in_r²SCAN+rVV10": 2, "energy_eV": {"r²SCAN+rVV10": 11.77, "RPBE": 10.73, "rev-vdW-DF2": 11.4, "HSE06": 11.65}, "methods_on_the_sign": "they agree", "bonds_cut": {"C–Si": 3, "Si–O": 1}, "net_bonds_gained_by_the_rest": {"C–O": 1}, "atoms_tried": 1, "largest_move_of_the_rest_Å": 1.56}]}, "the_modified_layer": {"about": "All in r²SCAN+rVV10, as means over each group. For the surface's own atoms, two numbers are the values before and after the modification. Bonds are judged by distance. A back bond joins two of the starting surface's atoms, other than H and terminal groups, and counts as broken once it's 25% longer or another atom has gone into it. ICOHP (more negative for a stronger covalent bond, and not a bond energy) and the bond order ICOBI come from our DFT code's own, still provisional projection, and compare only between bonds of the same elements. Bader's charges are left out where their basins are in doubt. Löwdin's depend on the projection, and show only trends.", "added_atoms": [{"atoms": "1 Cl, bonded to 1 Si", "height_over_those_Å": 2.09, "Bader_charge_e": -0.77, "Löwdin_charge_e": -0.23, "Cl–Si": {"length_Å": 2.092, "ICOHP_eV": -7.01, "ICOBI": 0.82}}], "lowest_and_highest_added_atom_over_the_starting_top_Å": [0.02, 0.02], "mean_distance_to_the_nearest_like_added_atom_Å": {"Cl": 10.65}, "the_surface's_atoms": [{"atoms": "1 Si, bonded to 1 Cl of the added atoms", "rise_Å": -0.01, "Bader_charge_e": [3.02, 2.92], "change_of_Löwdin_charge_e": -0.19, "back_bonds_an_atom": {"before": 3.0, "kept": 3.0}, "kept_back_bonds": {"to": "C", "length_Å": [1.877, 1.871], "ICOHP_eV": [-7.24, -7.24], "ICOBI": [0.805, 0.837]}}], "broken_back_bonds_in_the_cell": 0}, "levels_eV": {"about": "The edges are the highest filled and lowest empty levels on the mesh, from the vacuum over the top face. The whole slab's are often states of its untreated back, so the upper half's take only levels with a third or more of their weight above about the starting slab's middle, and can jump by 1 eV or more as a level crosses that share. They are a thin slab's, which may be surface states, and aren't the bulk's ionisation energy or electron affinity.", "edges": {"r²SCAN+rVV10": {"before": {"whole_slab": [-5.78, -2.99], "upper_half": [-6.0, -2.99]}, "after": {"whole_slab": [-5.93, -3.16], "upper_half": [-6.15, -3.16]}}, "HSE06": {"before": {"whole_slab": [-6.28, -2.91], "upper_half": [-6.44, -2.91]}, "after": {"whole_slab": [-6.43, -3.07], "upper_half": [-6.43, -3.07]}}}, "rise_of_the_vacuum_level_over_the_held_atoms'_potential": {"r²SCAN+rVV10": 0.16, "RPBE": 0.15, "rev-vdW-DF2": 0.15, "HSE06": 0.15}}, "other_structures": {"others_that_r²SCAN+rVV10_relaxed_to_within_0.01_to_0.2_eV_a_cell": 5}, "structure": {"about": "Relaxed in r²SCAN+rVV10, in Cartesian Å, and without its 84 deepest atoms.", "cell": [[10.652, 0.0, 0.0], [-5.326, 9.225, 0.0], [0.0, 0.0, 31.0]], "added": ["Cl -2.59 4.65 13.35"], "others": ["H -0.59 5.82 13.39", "H -3.32 8.07 13.36", "H 7.29 1.89 13.34", "H -0.62 2.56 13.34", "H -0.69 8.81 13.32", "H 4.56 5.70 13.32", "H 1.99 2.01 13.32", "H 4.66 8.70 13.31", "H 1.97 8.14 13.31", "H 1.97 5.10 13.31", "H 4.59 2.58 13.31", "O 5.32 6.14 12.92", "O 5.40 2.96 12.92", "O 8.10 1.57 12.91", "O 0.15 2.95 12.91", "O -2.50 7.81 12.91", "O -5.22 9.13 12.91", "O 2.76 4.69 12.91", "O 0.12 9.14 12.91", "O 0.20 6.10 12.91", "O 2.78 1.63 12.91", "O 2.77 7.77 12.90", "Si 5.32 6.14 11.28", "Si 5.33 3.05 11.27", "Si -2.65 7.71 11.27", "Si 0.02 3.05 11.27", "Si 8.00 1.54 11.27", "Si 5.34 9.20 11.26", "Si 0.03 6.14 11.26", "Si 2.67 4.63 11.26", "Si 2.67 1.55 11.26", "Si 0.01 9.21 11.26", "Si 2.68 7.70 11.26", "Si -2.66 4.62 11.26", "C -3.55 6.16 10.69", "C -0.88 4.60 10.67", "C 7.10 3.08 10.67", "C 4.44 4.60 10.66", "C 9.77 1.52 10.66", "C -0.88 7.67 10.65", "C 1.78 0.01 10.65", "C 1.78 3.09 10.65", "C 4.44 1.52 10.65", "C 7.10 0.01 10.64", "C 1.79 6.16 10.64", "C 4.44 7.68 10.64"]}, "beyond_DFT": {"method": "The RPA is exact exchange and the random-phase approximation's correlation on PBEsol's orbitals, in our DFT code, as single points without spin on the r²SCAN+rVV10 structures, and rSE adds renormalised single excitations. The slabs have one shifted k-point, or 2×2 where that needed a large correction, and 10 Å or more of vacuum, and the response a cutoff of 200 eV, with our DFT code's own corrections for the mesh and that cutoff. A 2×2 mesh moved three such energies by at most 2%, and six with large corrections by 1 to 22% (about 0.02 eV at most). 400 eV moved three on Si(100) by about 1%. These values haven't been checked against measurements.", "k_mesh": "1×1", "reaction": "OH(surface) + HCl(g) → Cl(surface) + H₂O(g)", "mean_from_the_starting_surface_eV": {"RPA": 0.39, "RPA+rSE": 0.41}}, "run_times": ["r²SCAN+rVV10 relaxation of the starting surface in our DFT code, with other functionals' single points (132 atoms): 1,287 s on 16 vCPUs (Intel Xeon).", "r²SCAN+rVV10 relaxations of a gas in our DFT code, with other functionals' single points, 7 runs (1 to 3 atoms): 29 to 800 s each on 8 vCPUs (AMD EPYC).", "r²SCAN+rVV10 relaxations with the treatment undone, in our DFT code (132 atoms): 1,742 s on 16 vCPUs (Intel Xeon).", "r²SCAN+rVV10 relaxations of the surfaces that products leave behind, in our DFT code, with other functionals' single points, 2 runs (129 to 131 atoms): 1,162 to 4,160 s each on 16 vCPUs (AMD EPYC, Intel Xeon Platinum 8488C).", "HSE06 single points in our DFT code, from r²SCAN+rVV10's states, 2 runs (131 to 132 atoms): 1,256 to 1,520 s each on 32 vCPUs (Intel Xeon).", "basin hopping on the learned potentials PET-MAD-XS and PET-MAD-S (1.6), 2 runs (131 atoms): 1,449 to 2,147 s each on 16 vCPUs (AMD EPYC).", "r²SCAN+rVV10 relaxations of a coverage's candidates in our DFT code, with other functionals' single points, 2 runs (131 atoms): 819 to 1,949 s each on 16 vCPUs (Intel Xeon).", "relaxations with a learned potential, and not DFT (131 atoms): 1 s on one shared H100.", "the RPA on PBEsol's orbitals, in our DFT code, 4 runs (2 to 132 atoms): 12 to 38 s each on one H100."]}